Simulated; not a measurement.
{"formula": "Ca2PbSnTe4", "space_group": "I4/mmm", "property": "refractive index and optical absorption", "method": {"name": "r²SCAN+rVV10 by independent particles, moved to HSE06's gap, without excitons, local fields, phonons or spin–orbit coupling", "program": "dft", "known_error": "In our test on PbTe, whose gap spin–orbit coupling nearly closes, this method falsely made it a solar cell of 28% efficiency."}, "notes": ["The onsets share the error of HSE06's gap. In our tests on 56 compounds of Tl, Pb or Bi, HSE06 without spin–orbit coupling missed the measured gap by 0.5 eV on average, and was usually too wide.", "Coordinates of k are in the reciprocal axes of the conventional cell.", "The remaining notes are on the crystal's structure and ground state.", "The ground state's two gaps alone don't show whether spin–orbit coupling has inverted the bands.", "Without spin–orbit coupling, the gap in r²SCAN+rVV10 of a compound of Pb, Bi or Po can be far wider than the real one, as it is in PbTe and Bi₂Te₃.", "With spin–orbit coupling a gap in r²SCAN+rVV10 is usually too narrow, unless the bands are inverted, so it needn't be nearer the real one than the gap without."], "caution": "Some of these results are doubtful; see the notes after them.", "values": {"refractive_index_at_long_wavelengths": 4.05, "electronic_permittivity": 16.4, "refractive_index_at_589_nm": 4.78, "refractive_index_at_589_nm_by_polarisation": {"across c": 5.0, "along c": 4.39}, "birefringence_at_long_wavelengths": 0.242, "birefringence_at_589_nm": 0.613, "abbe_number": null, "onset_of_direct_absorption_at_1_per_μm_eV": 0.87, "onset_above_band_gap_eV": 0.14, "onset_of_direct_absorption_at_10_per_μm_eV": 1.41, "direct_absorption_at_589_nm_per_μm": 71, "efficiency_of_an_ideal_solar_cell_0.5_μm_thick_by_direct_absorption_percent": 22.0}, "structure": {"cell": {"a": 6.389, "c": 12.794}, "sites": [["Ca", "4d", 0, 0.5, 0.25], ["Pb", "2a", 0, 0, 0], ["Sn", "2b", 0, 0, 0.5], ["Te", "4c", 0, 0.5, 0], ["Te", "4e", 0, 0, 0.2531]], "relaxed_in": "r²SCAN+rVV10", "starting_structure": "a calculated one from the Alexandria database"}, "ground_state": {"method": "r²SCAN+rVV10", "program": "dft", "energy_above_hull_meV_per_atom": 11, "magnetic_order": "none"}, "notes_on_the_results": {"notes": ["Spin–orbit coupling takes much of HSE06's gap, so this spectrum, which lacks it, may be far from the real one.", "Every transition is moved up by 0.13 eV, which makes the least direct gap 0.72 eV, as in HSE06. That is also its band gap.", "The transition across r²SCAN+rVV10's least direct gap, at the zone-boundary point k = (0.5, 0.5, 0), is allowed: its Kane energy 2|p|²/m is 1.61 eV, as a mean over polarisations (2.4 across c and 0.00 along c). Another strong transition lies only 0.14 eV higher, and isn't counted.", "The polarisations' onsets lie close together: their spread, from where one reaches 1 per μm to where all do, is 0.03 eV.", "Up to 8 eV, the mean ε₂, smoothed by 0.1 eV, has peaks of 30 at 2.1 eV and 10 at 4.8 eV.", "Light of 589 nm lies above the direct gap, so the index there is the real part of a complex one, which we haven't tested and which can change fast with the wavelength. The mean index doesn't rise from 656 nm to 486, where it is 5.37 and 3.13, so it has no Abbe number.", "Sunlight (AM1.5G) offers 59.3 mA/cm² above the band gap of 0.72 eV, of which a film 500 nm thick on a mirror, with no reflection at its front, absorbs 53.7. With only the radiative loss of a perfect absorber with that gap, a film's efficiency would be 22.0%.", "Spin–orbit coupling, which is left out, leaves little or no band gap, and may move the onsets too. A solar cell's efficiency could be far from this one."]}, "run_times": {"this_property": ["HSE06 single point with band energies (8 atoms, 75 k-points, bands at 3 k-points): 12 s on 16 vCPUs (AMD EPYC).", "r²SCAN+rVV10 single point with independent-particle optics (8 atoms, 75 k-points, 112 bands, k·p interpolation between the k-points): 76 s on 4 vCPUs (Intel Xeon).", "r²SCAN+rVV10 single point with independent-particle optics (8 atoms, 75 k-points, 1 k-point for the optics, 24 empty bands): 30 s on 4 vCPUs (Intel Xeon).", "Together these used 10 vCPU-minutes."]}}